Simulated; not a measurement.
{"formula": "Nb2RuTe4", "space_group": "C2/m", "property": "Mössbauer parameters", "of": {"nucleus": "99Ru"}, "method": {"name": "r²SCAN", "program": "dft", "known_error": "In our tests its isomer shifts missed 11 measured ones by 0.06 mm/s on average, of a range of 1.9."}, "notes": ["The parameters are for atoms at rest. Velocities are for the γ ray of 89.4 keV. The coupling is eQVzz, for the excited level's tabulated quadrupole moment Q of +231 mb (Stone, IAEA, INDC(NDS)-0833, 2021).", "The isomer shift is against Ru metal, from the density at the nucleus by a straight line that is fitted to the measured shifts of 11 sites. Four of those are complex ions, which we calculated in salts of our own choice. We haven't compared this nucleus's calculated couplings with measured ones.", "Spin–orbit coupling is left out, which can move the gradients at and beside Te. In our tests it moved some heavy elements' by next to nothing, and Bi's in Bi₂Se₃ by over half.", "Where the asymmetry is near 1, the signs and Vzz's axis say little."], "values": {"sites": {"Ru": {"isomer_shift_mm_per_s": -0.76, "quadrupole_coupling_mm_per_s": 0.51, "Vzz_1e21_V_per_m2": 6.65, "asymmetry": 0.88, "Vzz_axis": "at 85° to its shortest bond (to Te)"}}}, "structure": {"cell": {"a": 14.182, "b": 3.781, "c": 6.734, "beta": 116.23}, "sites": [["Ru", "2a", 0, 0, 0], ["Nb", "4i", 0.2575, 0, 0.3257], ["Te", "4i", 0.0951, 0, 0.439], ["Te", "4i", 0.3665, 0, 0.0249]], "relaxed_in": "r²SCAN", "starting_structure": "a calculated one from the Alexandria database"}, "ground_state": {"method": "r²SCAN", "program": "dft", "energy_above_hull_meV_per_atom": 95, "magnetic_order": "none"}, "notes_on_the_results": {"notes": ["By Löwdin's projections, Ru's d orbitals hold 7.56 electrons, and dxy + dx²−y² − (dxz + dyz)/2 − dz² is +0.21, with z along the axis of Vzz. These counts move charge from anions to cations, so they compare only between sites with like neighbours, and to about 0.03 electron. A positive imbalance makes Vzz more positive, but uneven p orbitals, which aren't counted, often outweigh it."]}, "run_times": {"this_property": ["r²SCAN single point with electric field gradients, 2 runs (7 atoms): 16 s (1,296 k-points) and 40 s (2,916 k-points) on 16 vCPUs (AMD EPYC).", "r²SCAN single point (7 atoms, 648 k-points): 12 s on 16 vCPUs (AMD EPYC).", "Together these used 18 vCPU-minutes."]}}